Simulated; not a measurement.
{"formula": "Pb5Ge3O11", "space_group": "P3", "property": "relaxed structure and ground state", "method": {"name": "MS2", "program": "VASP 6.6.1", "in_general": "The crystal is relaxed with density functional theory in VASP, a plane-wave PAW code, using MS2, a meta-GGA functional, with spin. DFT starts from a learned potential's guess (PET-MAD or PET-OMat) where that lies near the starting structure, and from the starting structure too where the guess goes far. A few collinear magnetic orders are tried wherever a moment survives, and the relaxation keeps the starting symmetry unless such an order lowers it. All this is at 0 K, for perfectly ordered crystals, without zero-point energy, spin–orbit coupling, a Hubbard U or long-range dispersion forces. VASP gives the energies, forces and stresses, and our own optimiser moves the atoms and the cell, with the stress corrected for the finite cutoff. In our tests, runs on one structure settled in states up to 0.17 eV per atom apart, and volumes were up to 8% too small.", "caveats": ["Spin–orbit coupling, which is left out, may narrow this gap. In our tests on 186 insulators with lead, pooled over methods from PBE and r²SCAN to hybrids and G₀W₀, it took 0.3 eV off the gap in the median, and up to 1.4."]}, "structure": {"cell": {"a": 10.258, "c": 10.687}, "sites": [["Pb", "1a", 0, 0, 0], ["Pb", "1a", 0, 0, 0.3282], ["Pb", "1a", 0, 0, 0.6517], ["Pb", "1b", "1/3", "2/3", 0.3244], ["Pb", "1b", "1/3", "2/3", 0.6655], ["Pb", "1b", "1/3", "2/3", 0.9912], ["Pb", "3d", 0.3924, 0.0593, 0.5098], ["Pb", "3d", 0.4075, 0.0797, 0.1463], ["Pb", "3d", 0.4112, 0.3396, 0.8478], ["Ge", "3d", 0.0548, 0.7146, 0.1708], ["Ge", "3d", 0.0506, 0.3261, 0.8337], ["Ge", "3d", 0.0614, 0.7055, 0.4738], ["O", "3d", 0.0212, 0.619, 0.3202], ["O", "3d", 0.0837, 0.8348, 0.8714], ["O", "3d", 0.1515, 0.5248, 0.8308], ["O", "3d", 0.1709, 0.4225, 0.1593], ["O", "3d", 0.1712, 0.1636, 0.4899], ["O", "3d", 0.1927, 0.1437, 0.1628], ["O", "3d", 0.1973, 0.4591, 0.4779], ["O", "3d", 0.2855, 0.0418, 0.6924], ["O", "3d", 0.3606, 0.0978, 0.944], ["O", "3d", 0.4321, 0.4213, 0.0606], ["O", "3d", 0.4389, 0.4279, 0.585]], "relaxed_in": "MS2", "starting_structure": "a measured one from the Crystallography Open Database", "before_relaxation": {"space_group": "P3", "cell": {"a": 10.229, "c": 10.663}, "sites": [["Pb", "1a", 0, 0, 0], ["Pb", "1a", 0, 0, 0.3237], ["Pb", "1a", 0, 0, 0.6526], ["Pb", "1b", "1/3", "2/3", 0.3255], ["Pb", "1b", "1/3", "2/3", 0.6631], ["Pb", "1b", "1/3", "2/3", 0.9866], ["Pb", "3d", 0.3967, 0.0619, 0.5056], ["Pb", "3d", 0.4098, 0.0801, 0.1395], ["Pb", "3d", 0.4155, 0.3394, 0.8396], ["Ge", "3d", 0.0526, 0.715, 0.1665], ["Ge", "3d", 0.0536, 0.3258, 0.8255], ["Ge", "3d", 0.0627, 0.7098, 0.4707], ["O", "3d", 0.0218, 0.6218, 0.3171], ["O", "3d", 0.0808, 0.8297, 0.8602], ["O", "3d", 0.1507, 0.5223, 0.8276], ["O", "3d", 0.1659, 0.4175, 0.1643], ["O", "3d", 0.1685, 0.1623, 0.491], ["O", "3d", 0.1873, 0.1429, 0.1617], ["O", "3d", 0.1933, 0.4562, 0.4816], ["O", "3d", 0.2938, 0.0454, 0.6898], ["O", "3d", 0.3482, 0.0913, 0.9431], ["O", "3d", 0.425, 0.4213, 0.0585], ["O", "3d", 0.4408, 0.4292, 0.5841]]}}, "values": {"volume_Å3_per_atom": 17.08, "density_g_per_cm3": 7.31, "formation_energy_eV_per_atom": -1.434, "band_gap_eV": 2.53, "least_direct_gap_eV": 2.59, "magnetic_order": "none"}, "measured": ["Measured at 298 K: a = 10.229 Å and c = 10.663 Å (Baikie et al., Acta Crystallographica B, 2010; COD 2104666). The relaxed volume is 0.8% larger. In the measured cell, the relaxed fractional coordinates put every atom within 0.12 Å of its measured place."], "notes_on_the_results": {"notes": ["Relaxed Pb₅Ge₃O₁₁: space group P3, 57 atoms in the primitive cell, 17.08 Å³ per atom, 7.31 g/cm³", "Neighbours: Pb1 has 6 O (3 at 2.49 and 3 at 2.64 Å). Pb2 has 6 O (3 at 2.44 and 3 at 2.51 Å) [distorted PbO₆ trigonal prism]. Pb3 and Pb6 have 6 O (3 at 2.41 to 2.44 and 3 at 2.77 to 2.85 Å) [3 more O at 3.23 to 3.25 Å]. Pb4 has 9 O (3 at 2.49, 3 at 2.83 and 3 at 2.99 Å). Pb5 has 6 O (3 at 2.45 and 3 at 2.74 Å) [3 more O at 3.25 Å]. Pb7 has 4 O (3 at 2.20 to 2.31 and 1 at 2.96 Å) [PbO₃ trigonal pyramid; 1 more O at 3.31 Å]. Pb8 has 4 O at 2.24 to 2.60 Å [PbO₄, all to one side, with angles of 78 to 161°]. Pb9 has 5 O at 2.22 to 2.92 Å [1 more O at 3.13 Å]. Ge1, Ge2 and Ge3 have 4 O at 1.74 to 1.81 Å [GeO₄ tetrahedron, angles 102 to 116°]. O1 has 2 Ge at 1.81 Å (127° apart) and 1 Pb at 2.99 Å. O2, O8 and O11 have 1 Ge at 1.75 to 1.76 Å and 2 Pb (1 at 2.20 to 2.28 and 1 at 2.64 to 2.92 Å). O3, O6 and O7 have 1 Ge at 1.75 to 1.78 Å and 3 Pb at 2.31 to 2.74 Å. O4 has 1 Ge at 1.76 Å and 3 Pb (1 at 2.25, 1 at 2.83 and 1 at 2.85 Å). O5 has 1 Ge at 1.74 Å and 3 Pb (2 at 2.44 and 1 at 2.96 Å). O9 and O10 have 1 Ge at 1.76 to 1.77 Å and 2 Pb at 2.24 to 2.49 Å. The shortest Ge–Ge distance is 3.24 Å, Pb–Ge 3.40 Å and Pb–Pb 3.46 Å.", "Formation energy: −1.434 eV per atom, from fcc Pb (space group Fm-3m), Ge (space group Fd-3m) and O₂ molecules.", "Magnetism: no moments survive from a start with parallel spins.", "Band gap (MS2): 2.53 eV, indirect, from A to L. The least direct gap is 2.59 eV, at L. Spin–orbit coupling, which is left out, may narrow this gap. In our tests on 186 insulators with lead, pooled over methods from PBE and r²SCAN to hybrids and G₀W₀, it took 0.3 eV off the gap in the median, and up to 1.4."]}, "run_times": {"this_calculation": ["The learned potential PET-MAD, first guess at the structure, which DFT may not use (57 atoms): 19 s on 4 vCPUs (Intel Xeon).", "VASP, MS2 single point, 2 runs (57 atoms): 26 min (9 k-points, spin-polarised, light settings) and 32 min (3×3×3 k-mesh) on 16 vCPUs.", "The learned potential PET-OMat, finite-difference Hessian to precondition DFT's relaxation (57 atoms): 27 s on 4 vCPUs (Intel Xeon).", "VASP, MS2 relaxation (57 atoms, 9 k-points, 5 steps): 64 min on 32 vCPUs (AMD EPYC).", "VASP, MS2 single point with band energies (57 atoms, 12 k-points, bands at 30 k-points): 90 min on 16 vCPUs (AMD EPYC).", "Together these used 73 vCPU-hours."]}}